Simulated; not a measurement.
{"formula": "C16H4AgCl4N8", "space_group": "I4_1/a", "property": "optical response and colour of a metal", "method": {"name": "r²SCAN+rVV10", "program": "dft", "known_error": "In our tests on 21 metals, its reflectance near 633 nm missed the measured one by 4 percentage points in the median, but by 19 to 28 in copper, TiN and AuAl₂, and in an earlier test by 38 in VN."}, "notes": ["The spectrum is that of independent particles, without local fields or spin–orbit coupling. The free electrons' damping isn't calculated, but taken as 0.1 eV. The transitions between bands are smeared by 0.1 eV, and their lifetimes, which would smooth peaks and dips, are left out.", "A reflectance is a flat surface's at normal incidence, and the colour is that of its mirror reflection in daylight. They and ε are means over polarisations. The film is free-standing and has that mean ε, and the sunlight is AM1.5G. The sphere is far smaller than the wavelength, and a value for a range is a mean over photon energy. The dip is the lowest clear local minimum from 390 to 750 nm, and its place is only rough.", "The lowest plasmon is taken as the first energy at which ε₁ rises through zero with an ε₂ under 2, or under 5 if that zero is sharp. The strongest peak of energy loss can lie far higher."], "caution": "Some of these results are doubtful; see the notes after them.", "structure": {"origin_choice": 2, "cell": {"a": 22.134, "c": 3.663}, "sites": [["Ag", "4a", 0, 0.25, 0.125], ["C", "16f", 0.021, 0.0574, 0.8972], ["C", "16f", 0.0383, 0.4616, 0.7928], ["C", "16f", 0.0581, 0.0209, 0.0945], ["C", "16f", 0.0606, 0.3743, 0.4864], ["N", "16f", 0.0536, 0.3251, 0.3775], ["N", "16f", 0.0752, 0.4281, 0.5916], ["H", "16f", 0.0359, 0.1021, 0.8168], ["Cl", "16f", 0.1291, 0.0443, 0.2115]], "relaxed_in": "r²SCAN+rVV10", "starting_structure": "a measured one from the Crystallography Open Database"}, "values": {"unscreened_plasma_energy_of_free_electrons_eV": 0.86, "least_unscreened_plasma_energy_over_polarisations_eV": 0.37, "polarisation_of_plasmon_and_onset": "along c", "lowest_plasmon_eV": 0.55, "interband_onset_eV": 0.58, "width_of_clear_window_above_plasmon_eV": 0.03, "reflectance_percent": {"450 nm": 6, "550 nm": 16, "633 nm": 24, "650 nm": 24}, "permittivity_at_633_nm": {"ε1": 2.2, "ε2": 4.6}, "dip_in_reflectance": {"wavelength_nm": 440, "reflectance_percent": 5}, "interband_ε2": {"0.5 eV": 0.13, "0.75 eV": 3.1, "1 eV": 2.6, "1.25 eV": 2.4, "1.5 eV": 5.3, "2 eV": 4.3, "3 eV": 0.45, "5 eV": 1.7}, "colour_CIELAB": {"L*": 47, "a*": 6, "b*": 29, "C*": 29}, "sunlight_absorbed_by_an_opaque_piece_percent": 82, "daylight_through_a_10_nm_film_percent": 74, "width_of_hyperbolic_range_eV": 0.17, "absorption_of_a_small_sphere_in_water_um2_per_um3": {"400 to 700 nm": 13, "700 to 1350 nm": 6.4}, "mean_interband_ε2_from_800_to_2500_nm": 2.8}, "ground_state": {"method": "r²SCAN+rVV10", "program": "dft", "energy_above_hull_meV_per_atom": 403, "magnetic_order": "none"}, "notes_on_the_results": {"notes": ["The free electrons' plasma energy is 0.86 eV (0.4 across c and 1.4 along c). The plasmon is given for light polarised along c, where the crystal conducts best. With the transitions between bands, the lowest plasmon lies at 0.55 eV, where that polarisation's ε₁ rises through zero and ε₂, with the free electrons' part, is 1.7. By axis, the lowest plasmons are: 0.31 eV across c and 0.55 eV along c.", "Up to 8 eV, the mean ε₂ of the transitions between bands has 5 peaks, of which the lowest in energy and the most prominent are 3.1 at 0.8 eV, 4.9 at 1.6 eV, 4.2 at 3.4 eV and 4.5 at 6.6 eV. For light polarised along c, the ε₂ of the transitions between bands first reaches 1 at 0.58 eV. It stays under 1 from the plasmon up to 0.58 eV, which is a clear window of 0.03 eV, less than the transitions are smeared by.", "Between 0.5 and 5 eV, a small sphere of it in water absorbs with its most prominent peak at 3.56 eV, where its cross-section for each volume is 46 μm² per μm³ and ε is 0.47 + 3.3i for the polarisation that absorbs most. The sphere's plasmon needs ε₁ near −3.5 and a small ε₂.", "From 0.33 eV to 0.50 eV the crystal is hyperbolic: ε₁ is negative for one polarisation and positive for another, and in both larger in size than ε₂. The loss matters least at 0.36 eV, where ε is 2.7 + 0.42i across c and −11 + 4.0i along c. Its lower end is set by the positive ε₁, and just beyond it ε is 0.90 + 0.97i across c. Its upper end is set by the negative ε₁, and just beyond it ε is −1.4 + 1.6i along c.", "Its free electrons move almost only along one direction. Such a metal often opens a gap by a Peierls distortion, which needs a larger cell or less symmetry than the relaxation allows.", "The remaining notes are on the crystal's structure and ground state.", "The ground state's Fermi level lies about 0.2 eV above a gap of about 0.4 eV, with 2 electrons between them for every 66 atoms, and about 0.8 eV below a gap of about 2.2 eV, with 6 holes between them for every 66 atoms."]}, "run_times": {"this_property": ["r²SCAN+rVV10 single point with independent-particle optics (66 atoms, 96 k-points, 48-point k-mesh for the optics, 435 bands, k·p interpolation between the k-points): 2.3 min on 16 vCPUs (AMD EPYC)."]}}